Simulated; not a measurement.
{"conductor": "RhSi (B20)", "space_group": "P2_13 (198)", "shape": "a free-standing wire along [110]", "atoms_in_the_bare_cut's_repeat": "Rh7Si7", "nominal_diameter_nm_at_r²SCAN's_lattice": 0.59, "series": ["The wires of RhSi (B20) along [110]"], "about": "The ballistic conductance counts the channels that are open along the current, with the atoms at rest. It's the most that this perfect periodic structure could pass, with ideal contacts, and isn't a resistivity: a real line conducts far less once it's longer than a mean free path, and roughness can scatter its surface's states most.", "method": "Plane-wave PAW DFT in VASP, in r²SCAN, PBEsol, RPBE and PBEsol+SOC, at 450 eV, with the datasets Si and Rh_pv, about 11 Å of vacuum and no dipole correction. The structure is r²SCAN's, and in PBEsol and RPBE it's scaled evenly to that method's own bulk volume, without being relaxed again. PBEsol+SOC adds spin–orbit coupling to PBEsol's converged potential, without further self-consistency. The self-consistent run, which gives the work function, has a Gaussian smearing of 0.06 eV, and k-points that span 60 Å or more. In its fixed potential we took the bands and their slopes at 36 k-points in r²SCAN, on a mesh that is 3 times as fine near the Fermi level. Our own script then continued each level linearly across its cell of that mesh, found the chemical potential at 300 K, and averaged the number of open channels over the electrons' energies. The bulk's values are calculated likewise, along the same direction. The nominal diameter and cross-section are those of a cylinder that holds the conductor's atoms at the bulk's mean volume for an atom. The excess energy is at 0 K, over as much of the bulk crystal as its atoms make. 1 fΩ m² is 10⁻¹⁵ Ω m², and one quantum is 77.5 µS.", "structure_found_by": "Of the round cuts of about this diameter through the crystal, we took the one that breaks the fewest bonds for its girth and keeps near the formula, by a count of bonds and not by DFT. It keeps r²SCAN's bulk lattice along its axis, in the shortest repeat. PBEsol relaxed all its atoms, both as cut and from a shaken start with no symmetry. The shaken one ended 0.034 eV lower, and r²SCAN then relaxed that. Longer repeats and other packings weren't searched, so it needn't be the lowest form, and a real wire might reconstruct or break up. r²SCAN's relaxation has 0.1 eV of smearing, and k-points that span 40 Å or more. With those it also tried a start with parallel moments and one with mixed signs. No moment of 0.1 μB stayed that lowers the cell by 3 meV, so the final runs start with no spin. r²SCAN was also searched again with its final run's settings, from parallel and mixed moments, and the lowest settled state is taken if it's over 3 meV lower, in that method alone and with no further relaxation.", "tests": "Our sums gave free electrons' exact conductance within 1% in one, two and three dimensions, but they can miscount at a node or a small gap, usually upwards, unless the mesh there is very fine. Several metals' bulk conductances are within about 1% of those that a second code, our DFT code, gave by another method, and CoSi's and CuAl2's within 3%. A finer mesh moved most tested bulks' by at most about 1%. In six wires, of Cu, Ru, Mo, NiAl, CoSi and NbAs, a cutoff of 600 eV, 5 Å more vacuum or denser k-points in the self-consistent run moved r²SCAN's conductance by at most 1.3%, its excess energy by 0.2% and its work function by 0.09 eV (2%). Two other settings matter more. ", "lab_check": "The conductance hasn't been checked against measurements. The work functions missed our check, on 24 clean faces of ten elements, in films of 1.5 nm or more, against Derry, Kern and Worth's recommended values (as arXiv:1902.07811 quotes them). On average r²SCAN's were 0.28 eV (5.9%) off, PBEsol's 0.20 eV (4.2%) and RPBE's 0.41 eV (8.7%), mostly too low, where our mark was 5%. Their changes between faces were 38 to 43% off, against a mark of 35%, though about 89% had the right sign.", "results": {"r²SCAN": {"ballistic_conductance_along": {"[110]": {"in_quanta_of_2e2_over_h": 1.64, "per_area_of_the_cross_section_per_fOhm_m2": 0.468, "the_bulk's_per_fOhm_m2": 0.0981, "over_the_bulk's": 4.77, "quanta_with_the_chemical_potential_shifted_by_eV": {"-0.2": 0.741, "-0.1": 1.02, "+0.1": 1.14, "+0.2": 1.26}, "conductivity_over_the_bulk's_if_all_states_had_one_lifetime": 4.17}}, "density_of_states_at_the_chemical_potential_per_eV_and_atom_of_the_conductor": 0.574, "the_bulk's_density_of_states": 0.126, "work_function_eV": 4.53, "excess_energy_eV_per_atom": 1.151, "excess_energy_per_nominal_surface_J_m2": 2.11}, "PBEsol": {"lengths_scaled_by": 0.9973, "ballistic_conductance_along": {"[110]": {"in_quanta_of_2e2_over_h": 1.63, "per_area_of_the_cross_section_per_fOhm_m2": 0.466, "the_bulk's_per_fOhm_m2": 0.101, "over_the_bulk's": 4.63, "quanta_with_the_chemical_potential_shifted_by_eV": {"-0.2": 0.646, "-0.1": 1.01, "+0.1": 1.2, "+0.2": 1.37}, "conductivity_over_the_bulk's_if_all_states_had_one_lifetime": 3.83}}, "density_of_states_at_the_chemical_potential_per_eV_and_atom_of_the_conductor": 0.656, "the_bulk's_density_of_states": 0.132, "work_function_eV": 4.59, "excess_energy_eV_per_atom": 1.264, "excess_energy_per_nominal_surface_J_m2": 2.33}, "RPBE": {"lengths_scaled_by": 1.0112, "ballistic_conductance_along": {"[110]": {"in_quanta_of_2e2_over_h": 1.63, "per_area_of_the_cross_section_per_fOhm_m2": 0.454, "the_bulk's_per_fOhm_m2": 0.104, "over_the_bulk's": 4.37, "quanta_with_the_chemical_potential_shifted_by_eV": {"-0.2": 0.587, "-0.1": 1.0, "+0.1": 1.22, "+0.2": 1.44}, "conductivity_over_the_bulk's_if_all_states_had_one_lifetime": 3.71}}, "density_of_states_at_the_chemical_potential_per_eV_and_atom_of_the_conductor": 0.654, "the_bulk's_density_of_states": 0.147, "work_function_eV": 4.4, "excess_energy_eV_per_atom": 0.95, "excess_energy_per_nominal_surface_J_m2": 1.7}, "PBEsol+SOC": {"lengths_scaled_by": 0.9973, "ballistic_conductance_along": {"[110]": {"in_quanta_of_2e2_over_h": 1.61, "per_area_of_the_cross_section_per_fOhm_m2": 0.461, "the_bulk's_per_fOhm_m2": 0.099, "over_the_bulk's": 4.65, "quanta_with_the_chemical_potential_shifted_by_eV": {"-0.2": 0.663, "-0.1": 1.01, "+0.1": 1.26, "+0.2": 1.56}, "conductivity_over_the_bulk's_if_all_states_had_one_lifetime": 3.79}}, "density_of_states_at_the_chemical_potential_per_eV_and_atom_of_the_conductor": 0.656, "the_bulk's_density_of_states": 0.131}}, "agreement_on_the_conductance_per_area": {"[110]": {"range_across_methods_as_percent_of_their_mean": 3, "it_is": "above the bulk's in every method"}}, "inside_the_wire": {"about": "In r²SCAN. The shares of the conductance along [110] weigh each state by its projections on the atoms' spheres, which favour d orbitals.", "a_bond_joins_atoms_of_the_ideal_cut_within_A": 2.98, "percent_of_the_bulk's_bonds_lost": 43, "mean_change_in_a_bond's_length_percent": -3.0, "widest_distance_across_between_nuclei_A": 5.2, "percent_of_atoms_that_lost_a_bond": 100, "percent_of_the_conductance_on_those": 100}, "structure_in_r²SCAN": {"repeat_A": [[6.6266, 0.0, 0.0]], "currents'_directions": {"[110]": [1.0, 0.0, 0.0]}, "atoms_A": [["Si", 1.732, 3.551, 6.327], ["Rh", 5.028, 4.582, 8.265], ["Si", 5.463, 4.203, 5.796], ["Rh", 1.179, 4.3, 8.592], ["Rh", 0.451, 5.813, 6.493], ["Rh", 4.036, 2.495, 6.62], ["Si", 6.133, 2.524, 7.822], ["Si", 2.831, 5.606, 7.608], ["Si", 3.214, 3.158, 8.732], ["Rh", 3.297, 5.046, 5.396], ["Rh", 1.662, 1.712, 7.83], ["Si", -0.054, 6.345, 8.75], ["Si", 4.799, 6.474, 6.622], ["Rh", 0.018, 2.287, 5.557]]}, "run_times": ["r²SCAN relaxation of a bulk crystal, in VASP, 2 runs (8 atoms): 53 to 181 s each on 16 vCPUs (AMD EPYC).", "r²SCAN bands of a bulk crystal, in VASP (8 atoms): 1,156 s on 32 vCPUs (Intel Xeon).", "PBEsol relaxation of a bulk crystal, in VASP, 2 runs (8 atoms): 17 to 56 s each on 16 vCPUs (AMD EPYC, Intel Xeon).", "PBEsol bands of a bulk crystal, in VASP (8 atoms): 539 s on 32 vCPUs (AMD EPYC).", "RPBE relaxation of a bulk crystal, in VASP, 2 runs (8 atoms): 51 to 68 s each on 16 vCPUs (AMD EPYC, Intel Xeon).", "RPBE bands of a bulk crystal, in VASP (8 atoms): 1,160 s on 32 vCPUs (Intel Xeon).", "PBEsol bands with spin–orbit coupling of a bulk crystal, in VASP (8 atoms): 4,425 s on 32 vCPUs (Intel Xeon).", "PBEsol relaxation of a wire, in VASP, 2 runs (14 atoms): 549 to 677 s each on 32 vCPUs (AMD EPYC, Intel Xeon).", "r²SCAN relaxation of a wire, in VASP (14 atoms): 246 s on 32 vCPUs (AMD EPYC).", "r²SCAN single point of a wire, in VASP, 4 runs (14 atoms): 262 to 633 s each on 32 vCPUs (AMD EPYC, Intel Xeon).", "r²SCAN bands of a wire, in VASP (14 atoms): 746 s on 32 vCPUs (Intel Xeon).", "r²SCAN single point of a bulk crystal, in VASP (8 atoms): 615 s on 16 vCPUs (AMD EPYC).", "PBEsol bands of a wire, in VASP (14 atoms): 335 s on 32 vCPUs (Intel Xeon).", "PBEsol single point of a bulk crystal, in VASP (8 atoms): 255 s on 16 vCPUs (AMD EPYC).", "RPBE bands of a wire, in VASP (14 atoms): 326 s on 32 vCPUs (AMD EPYC).", "RPBE single point of a bulk crystal, in VASP (8 atoms): 436 s on 16 vCPUs (AMD EPYC).", "PBEsol bands with spin–orbit coupling of a wire, in VASP (14 atoms): 1,517 s on 32 vCPUs (AMD EPYC)."]}